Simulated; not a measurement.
{"formula": "Be2C", "space_group": "Fm-3m", "property": "relaxed structure and ground state", "method": {"name": "r²SCAN-L", "program": "VASP 6.6.1", "in_general": "The crystal is relaxed with density functional theory in VASP, a plane-wave PAW code, using r²SCAN-L, a meta-GGA functional that takes the density's Laplacian in place of the orbitals' kinetic energy, with spin. DFT starts from a learned potential's guess (PET-MAD or PET-OMat) where that lies near the starting structure, and from the starting structure too where the guess goes far. A few collinear magnetic orders are tried wherever a moment survives, and the relaxation keeps the starting symmetry unless such an order lowers it. All this is at 0 K, for perfectly ordered crystals, without zero-point energy, spin–orbit coupling, a Hubbard U or long-range dispersion forces. VASP gives the energies, forces and stresses, and our own optimiser moves the atoms and the cell, with the stress corrected for the finite cutoff. With moments it converges badly in VASP at these settings. In our tests on 16 small magnets a tenth of its runs failed, and only four crystals had a result after four or more hours on 16 CPUs. Four elements that it doesn't take here converged in it to energies that seem too low by over 0.1 eV per atom, and a compound could do the same.", "caveats": ["In our tests this functional took one or more elements, which it isn't run on, to energies that seem too low by over 0.1 eV per atom. A compound could do the same."]}, "values": {"volume_Å3_per_atom": 6.73, "density_g_per_cm3": 2.47, "formation_energy_eV_per_atom": -0.226, "band_gap_eV": 1.5, "least_direct_gap_eV": 4.29, "magnetic_order": "none"}, "structure": {"cell": {"a": 4.322}, "sites": [["Be", "8c", 0.25, 0.25, 0.25], ["C", "4a", 0, 0, 0]], "relaxed_in": "r²SCAN-L", "starting_structure": "a measured one from the Crystallography Open Database", "before_relaxation": {"space_group": "Fm-3m", "cell": {"a": 4.33}, "sites": [["Be", "8c", 0.25, 0.25, 0.25], ["C", "4a", 0, 0, 0]]}}, "measured": ["Measured at an unlisted temperature: a = 4.330 Å (Wyckoff, Crystal Structures, volume 1, 1963; COD 9009053). The relaxed volume is 0.6% smaller."], "notes_on_the_results": {"notes": ["Relaxed Be₂C: space group Fm-3m, 3 atoms in the primitive cell, 6.73 Å³ per atom, 2.47 g/cm³", "Neighbours: Be has 4 C at 1.87 Å [BeC₄ tetrahedron]. C has 8 Be at 1.87 Å [CBe₈ cube]. The shortest Be–Be distance is 2.16 Å.", "Formation energy: −0.226 eV per atom, from hcp Be (space group P6_3/mmc) and graphite (space group P6_3/mmc).", "Magnetism: no moments survive from a start with parallel spins.", "Band gap (r²SCAN-L): 1.50 eV, indirect, from Γ to X. The least direct gap is 4.29 eV, at Γ."]}, "run_times": {"this_calculation": ["VASP, r²SCAN-L single point, 2 runs (3 atoms): 17 s (6×6×6 k-mesh, spin-polarised, light settings) and 19 s (10×10×10 k-mesh) on 4 vCPUs (Intel Xeon).", "The learned potential PET-OMat, finite-difference Hessian to precondition DFT's relaxation (3 atoms): 12 s on 4 vCPUs (AMD EPYC).", "VASP, r²SCAN-L relaxation (3 atoms, 6×6×6 k-mesh, 3 steps): 31 s on 4 vCPUs (Intel Xeon).", "VASP, r²SCAN-L single point with band energies (3 atoms, 432 k-points, bands at 142 k-points): 62 s on 4 vCPUs (Intel Xeon).", "Together these used 9.4 vCPU-minutes."]}}